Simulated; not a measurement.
{"formula": "BaBPO5", "space_group": "P3_221", "property": "elastic stiffness", "method": {"name": "r²SCAN, from the stresses under strains of about 1% with the atoms relaxed, at 0 K", "program": "dft", "known_error": "In our tests of r²SCAN on semiconductors and insulators without moments, the bulk modulus was typically 6% from the measured one (167 crystals), and the shear modulus 4%, mostly too high (57)."}, "notes": ["The constants are the independent ones, in Voigt's notation, with x along a and y in the plane of a and b.", "The first three moduli are a polycrystal's, as Hill's means of Reuss's and Voigt's bounds, and they give the sound speeds and the Debye temperature. The hydrostatic bulk modulus is a single crystal's, in the limit of zero pressure. The minimum conductivity is Cahill's estimate of what vibrations alone would carry in the same solid fully disordered, at high temperature, and isn't the crystal's.", "An elastically stable crystal can still have unstable vibrations.", "The remaining notes are on the crystal's structure and ground state.", "The gap in r²SCAN is typically 20 to 30% too narrow, by our tests."], "values": {"bulk_modulus_GPa": 89.0, "shear_modulus_GPa": 46.7, "young_modulus_GPa": 119, "poisson_ratio": 0.28, "elastically_stable": true, "elastic_constants_GPa": {"C11": 147, "C12": 59.4, "C13": 40.4, "C33": 238, "C44": 36.5, "C14": -4.4}, "density_g_per_cm3": 4.18, "hydrostatic_bulk_modulus_GPa": 87.9, "bulk_modulus_bounds_GPa": [87.9, 90.2], "shear_modulus_bounds_GPa": [44.0, 49.4], "universal_anisotropy_index": 0.64, "bulk_over_shear_modulus": 1.91, "young_moduli_along_x_y_z_GPa": [119, 119, 222], "linear_compressibilities_along_x_y_z_per_TPa": [4.32, 4.32, 2.73], "longitudinal_sound_speed_km_per_s": 6.01, "transverse_sound_speed_km_per_s": 3.34, "mean_sound_speed_km_per_s": 3.72, "debye_temperature_K": 473, "minimum_lattice_thermal_conductivity_W_per_m_K": 1.3}, "structure": {"cell": {"a": 7.136, "c": 6.996}, "sites": [["Ba", "3a", 0.3939, 0, "2/3"], ["B", "3a", 0.9069, 0, "2/3"], ["P", "3b", 0.3891, 0, "1/6"], ["O", "3b", 0.9596, 0, "1/6"], ["O", "6c", 0.1391, 0.3216, 0.9633], ["O", "6c", 0.1433, 0.5702, 0.7006]], "relaxed_in": "r²SCAN", "starting_structure": "a measured one from the Crystallography Open Database"}, "ground_state": {"method": "r²SCAN", "program": "dft", "energy_above_hull_meV_per_atom": 0, "magnetic_order": "none"}, "run_times": {"this_property": ["r²SCAN relaxation in a fixed cell for the elastic constants, 5 runs (24 atoms, 80 k-points): from 11 s (3 steps) to 27 s (6 steps) on 16 vCPUs (AMD EPYC), summing to 1.9 min."]}}